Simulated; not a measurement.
{"formula": "CoNiP", "space_group": "Pnma", "property": "Bader charges", "method": {"name": "r²SCAN, with Bader's analysis of the density", "program": "our DFT code", "known_error": "In our tests on over 100 crystals, our DFT code's and VASP's mean charges of an element differed by 0.01 e in the median, and by about 0.3 e at most, in perchlorates, where our DFT code's match a calculation with all the electrons."}, "notes": ["A Bader charge is not an oxidation state: in a salt it's usually smaller, and in an alloy it also counts how the atoms share the space.", "Our own script averages the atoms' charges, and gives any maximum of the density on a bond between two like atoms of a non-metal or metalloid to those atoms.", "Electrons between the atoms, as in an electride, count as an atom's unless the density has a maximum there.", "The remaining notes are on the crystal's structure and ground state.", "r²SCAN puts the magnetic metals Cr, Fe and Co too low in energy beside many of their compounds, so one that has been made can seem unstable, most of all where that element is among its competing phases."], "structure": {"cell": {"a": 5.632, "b": 3.394, "c": 6.626}, "sites": [["Co", "4c", 0.0292, 0.25, 0.1582], ["Ni", "4c", 0.1356, 0.25, 0.5671], ["P", "4c", 0.2435, 0.25, 0.876]], "relaxed_in": "r²SCAN", "starting_structure": "a calculated one from the Alexandria database"}, "values": {"mean_charges_e": {"Co": 0.34, "Ni": 0.09, "P": -0.43}, "mean_basin_volumes_Å3": {"Co": 9.8, "Ni": 9.5, "P": 12.4}}, "ground_state": {"method": "r²SCAN", "program": "our DFT code", "energy_above_hull_meV_per_atom": 70, "magnetic_order": "none"}, "notes_on_the_results": {"notes": ["The remaining notes are on the crystal's structure and ground state.", "The crystal lies 70 meV per atom above another structure of this formula, one built by analogy with a form of FeCoP, in space group Pnma too but with its atoms arranged differently."]}, "run_times": {"this_property": ["Our DFT code, r²SCAN single point with Bader charges (12 atoms, 720 k-points): 1.9 min on 4 vCPUs (Intel Xeon)."]}}